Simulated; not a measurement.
{"formula": "Lu2Zr2O7", "space_group": "C2/m", "property": "Seebeck coefficient against doping and temperature", "of": {"carriers": "holes"}, "method": {"name": "Boltzmann equation at a constant relaxation time, on HSE06's bands with spin–orbit coupling", "program": "The DFT code and BoltzTraP2 26.3.1", "known_error": "In our only tests with gaps over 1 eV in r²SCAN, on three oxides and TiCoSb, whose gaps reach 2.2 eV, it fell short of all 14 measured coefficients, typically by a third. Our tests had bands that were fitted to HSE06's levels at fewer k-points."}, "notes": ["Each mass is that of one parabolic band with as many holes and the same conductivity or Seebeck coefficient.", "The values without an axis are for grains of all orientations side by side. In so low a symmetry the axes are the conductivity's principal ones, which are found anew at each doping and temperature.", "While one sign of carrier conducts, the coefficient depends on how the relaxation time changes with energy, and not on its length. The second set of values has scattering in proportion to the density of states, which in doped crystals missed measurements by more, nearly always falling short, and sometimes had the wrong sign.", "Doping only moves the Fermi level in the static crystal's bands, which is crude at 10²¹ per cm³. Phonon drag and polarons are left out, and whether the crystal can be so doped or so heated isn't calculated.", "The remaining notes are on the crystal's structure and ground state.", "The gap in r²SCAN is typically 20 to 30% too narrow, by our tests."], "caution": "Some of these results are doubtful; see the notes after them.", "values": {"net_doping_per_cm3": [1e+18, 1e+19, 1e+20, 1e+21], "seebeck_coefficient_microvolt_per_K": {"300 K": [682, 485, 295, 139], "600 K": [798, 599, 402, 213], "900 K": [853, 655, 457, 262]}, "seebeck_coefficient_with_scattering_by_density_of_states_microvolt_per_K": {"300 K": [575, 378, 187, 40], "600 K": [703, 505, 308, 126], "900 K": [776, 577, 380, 190]}, "seebeck_coefficient_by_axis_microvolt_per_K": {"best conducting": {"300 K": [658, 460, 271, 121], "600 K": [782, 584, 387, 201], "900 K": [843, 644, 446, 253]}, "second": {"300 K": [695, 498, 307, 143], "600 K": [796, 597, 400, 208], "900 K": [873, 675, 477, 280]}, "third": {"300 K": [738, 540, 346, 168], "600 K": [828, 630, 432, 238], "900 K": [848, 650, 452, 256]}}, "conductivity_over_relaxation_time_1e18_per_ohm_m_s": {"300 K": [0.011, 0.1, 1.0, 8.2], "600 K": [0.006, 0.06, 0.59, 5.3], "900 K": [0.0042, 0.042, 0.42, 3.9]}, "conductivity_over_relaxation_time_by_axis_1e18_per_ohm_m_s": {"best conducting": {"300 K": [0.017, 0.17, 1.6, 11], "600 K": [0.0083, 0.083, 0.82, 7.0], "900 K": [0.0055, 0.055, 0.55, 5.0]}, "second": {"300 K": [0.0084, 0.084, 0.83, 7.1], "600 K": [0.005, 0.05, 0.49, 4.4], "900 K": [0.0037, 0.037, 0.36, 3.5]}, "third": {"300 K": [0.0058, 0.058, 0.59, 6.1], "600 K": [0.0046, 0.046, 0.46, 4.4], "900 K": [0.0034, 0.034, 0.34, 3.2]}}, "fermi_level_below_the_valence_band_top_eV": {"300 K": [-0.13, -0.07, -0.01, 0.07], "600 K": [-0.35, -0.23, -0.11, 0.01], "900 K": [-0.6, -0.42, -0.24, -0.05]}, "conductivity_mass_in_electron_masses": {"300 K": [2.7, 2.7, 2.8, 3.4], "600 K": [4.7, 4.7, 4.8, 5.4], "900 K": [6.7, 6.7, 6.8, 7.2]}, "seebeck_mass_in_electron_masses": {"300 K": [4.3, 4.3, 4.5, 5.5], "600 K": [5.3, 5.3, 5.3, 5.4], "900 K": [5.4, 5.4, 5.4, 5.4]}, "highest_power_factor_over_relaxation_time_1e10_W_per_m_K2_s": {"300 K": 16, "600 K": 24, "900 K": 27}, "doping_at_that_power_factor_per_cm3": {"300 K": 9e+20, "600 K": 1e+21, "900 K": 1e+21}, "seebeck_coefficient_at_that_power_factor_microvolt_per_K": {"300 K": 144, "600 K": 213, "900 K": 262}, "gap_of_these_bands_eV": 5.81}, "structure": {"cell": {"a": 6.856, "b": 9.274, "c": 5.538, "beta": 100}, "sites": [["Lu", "4g", 0, 0.3102, 0], ["Zr", "4i", 0.2572, 0, 0.3993], ["O", "2c", 0, 0, 0.5], ["O", "4i", 0.4422, 0, 0.7356], ["O", "8j", 0.2323, 0.1775, 0.1991]], "relaxed_in": "r²SCAN", "starting_structure": "a calculated one from the Alexandria database"}, "ground_state": {"method": "r²SCAN", "program": "dft", "energy_above_hull_meV_per_atom": 133, "magnetic_order": "none"}, "notes_on_the_results": {"notes": ["HSE06's levels were calculated at every k-point. A rough fit to them, from r²SCAN's bands, served only to choose the first of those k-points.", "The bands have a gap of 5.81 eV, against a gap of 4.53 eV in r²SCAN with spin–orbit coupling.", "Within 0.3 eV of their top, the valence bands have maxima at the zone-boundary point k = (0, 1, 0.5) (one valley), at a point near k = (0.39, 0, 0.19) (2 valleys, 0.05 eV lower), at Γ (one valley, 0.12 eV lower), at a point near k = (0.53, 0, 0.03) (2 valleys, 0.15 eV lower) and further off at other points. Here k is in the reciprocal axes of the conventional cell. Valleys with a barrier of under 15 meV between them count as one. Where two bands cross, the interpolation can make the crossing look like a valley.", "The sums count the calculated bands' states within 1.2 eV of the band edges, with BoltzTraP2's limit on the Fermi function's argument (fd._FD_XMAX) set to 60. For the second set, our script finds the mean squared velocity at each energy in bins of 0.005 meV, on up to eight randomly shifted k-meshes.", "BoltzTraP2 interpolated the bands from 211 k-points that symmetry leaves distinct, and misses further points near the edges by about 1 meV. As a check, the sums were repeated with those further points in the interpolation, with other random shifts. That changes the given tables of Seebeck coefficients and conductivities by 1% or less, with a coefficient's size taken as at least 86 μV/K and at most 500.", "The highest power factor is sought among the dopings of 10¹⁷ to 10²¹ per cm³ that give the coefficient the carriers' own sign, and leave the Fermi level within 0.5 eV of the gap. At 600 and 900 K it is still rising at one of those limits.", "The remaining notes are on the crystal's structure and ground state.", "Another structure of this formula, one built by analogy with a form of Gd₂Zr₂O₇, in space group Fd-3m, lies 26 meV per atom below the crystal."]}, "run_times": {"this_property": ["r²SCAN+SOC single point with band energies, 5 runs (11 atoms, 60 k-points): from 10 s (bands at 14 k-points) to 25 s (bands at 48 k-points) on 16 vCPUs (AMD EPYC), summing to 93 s.", "Gaussian-process model of a hybrid's correction to the bands, 5 runs: 1 to 3 s each on 4 vCPUs (AMD EPYC), summing to 10 s.", "HSE06+SOC single point with band energies, 4 runs (11 atoms, 3×3×3 k-mesh, light settings): from 64 s (bands at 12 k-points) to 85 s (bands at 18 k-points) on 16 vCPUs (AMD EPYC), summing to 4.8 min.", "HSE06+SOC single point with band energies, 3 runs (11 atoms, 3×3×3 k-mesh, light settings): from 4.7 min (bands at 26 k-points) to 16 min (bands at 113 k-points) on 16 vCPUs (Intel Xeon), summing to 36 min.", "BoltzTraP2, band interpolation and Boltzmann transport, 2 runs (11 atoms, 13 bands): 27 s (211 irreducible k-points) and 31 s (251 irreducible k-points) on 4 vCPUs (AMD EPYC).", "BoltzTraP2, band interpolation and search for valleys (11 atoms, 13 bands, 211 irreducible k-points): 5 s on 4 vCPUs (AMD EPYC).", "Together these used 11 vCPU-hours."]}}